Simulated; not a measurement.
{"formula": "HfOsSi", "space_group": "P-62m", "property": "Bader charges", "method": {"name": "r²SCAN, with Bader's analysis of the density", "program": "our DFT code", "known_error": "In our tests on over 100 crystals, our DFT code's and VASP's mean charges of an element differed by 0.01 e in the median, and by about 0.3 e at most, in perchlorates, where our DFT code's match a calculation with all the electrons."}, "notes": ["Sites are numbered by element in the order of the structure's list, and are given only where an element's atoms differ by 0.05 e or more.", "A Bader charge is not an oxidation state: in a salt it's usually smaller, and in an alloy it also counts how the atoms share the space.", "Our own script averages the atoms' charges, and gives any maximum of the density on a bond between two like atoms of a non-metal or metalloid to those atoms.", "Electrons between the atoms, as in an electride, count as an atom's unless the density has a maximum there.", "The values leave out spin–orbit coupling.", "The remaining notes are on the crystal's structure and ground state.", "A real form can lie above another if it is made at high pressure or temperature. DFT can also misrank two forms, as r²SCAN puts rutile above anatase, and hcp Co above bcc."], "caution": "The crystal's structure or ground state is in some doubt; see the notes after the results.", "structure": {"cell": {"a": 6.599, "c": 3.722}, "sites": [["Hf", "3f", 0.4161, 0, 0], ["Os", "3g", 0.7533, 0, 0.5], ["Si", "1a", 0, 0, 0], ["Si", "2d", "1/3", "2/3", 0.5]], "relaxed_in": "r²SCAN", "starting_structure": "a calculated one from the Materials Project"}, "values": {"mean_charges_e": {"Hf": 1.73, "Os": -1.32, "Si": -0.4}, "charges_of_unlike_sites_e": {"Si1": 0.4, "Si2": -0.81}, "mean_basin_volumes_Å3": {"Hf": 12.5, "Os": 20.1, "Si": 14.1}}, "ground_state": {"method": "r²SCAN", "program": "our DFT code", "energy_above_hull_meV_per_atom": 18, "magnetic_order": "none"}, "notes_on_the_results": {"notes": ["The remaining notes are on the crystal's structure and ground state.", "The crystal lies 18 meV per atom above another structure of this formula, one from the Materials Project in space group Ima2."]}, "run_times": {"this_property": ["Our DFT code, r²SCAN single point with Bader charges (9 atoms, 832 k-points): 46 s on 4 vCPUs (AMD EPYC)."]}}